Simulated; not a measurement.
{"formula": "Ca6Bi2AsP", "space_group": "P2_1/c", "property": "point defect", "of": {"defect": "O on P's site"}, "method": {"name": "DD-RSH-CAM supercell at one k-point, with the atoms held where r²SCAN+rVV10 left them after a search in PBEsol, and corrected for its size", "program": "VASP 6.6.1, with our DFT code for the band gap and the permittivities, and pydefect 0.10.1 for the correction", "known_error": "Seventeen donors' levels were 0.19 eV from measured ones on average, but the six deeper than 0.1 eV were 0.4 off and the worst 1.7."}, "notes": ["Charges from +1 to −1 were calculated, in a supercell of 60 atoms whose images lie 10.9 Å apart. There, at one mean-value k-point, away from Γ, VASP relaxed eleven defect structures with PBEsol, and then, with r²SCAN+rVV10, the best at each charge that the defect held. A relaxation stops, often at its first step in the second functional, once it is predicted to gain under 4 meV more in the first or 8 meV in the second, and that gain is counted. One that runs out of steps may have up to 50 meV left. The size correction (after Kumagai and Oba) uses a static permittivity of 17 to 25 by axis.", "Only the nearest neighbours are listed, so longer bonds may be left out.", "A shallow level's depth isn't the hybrid's own, since the model takes its mass and permittivity from the study in r²SCAN.", "The remaining notes are on the crystal's structure and ground state.", "Without spin–orbit coupling, the gap in r²SCAN+rVV10 of a compound of Pb, Bi or Po can be far wider than the real one, as it is in PbTe and Bi₂Te₃.", "With spin–orbit coupling a gap in r²SCAN+rVV10 is usually too narrow, so it needn't be nearer the real one than the gap without."], "caution": "Some of these results are doubtful; see the notes after them.", "values": {"host_band_gap_eV": 1.49, "stable_charges": [1, 0], "transition_levels": [{"charges": "+1/0", "above_valence_band_eV": 1.49, "below_conduction_band_eV": 0.0, "kind": "shallow donor"}]}, "structure": {"cell": {"a": 7.514, "b": 7.875, "c": 13.065, "beta": 125.12}, "sites": [["Ca", "4e", 0.1447, 0.0444, 0.2525], ["Ca", "4e", 0.2504, 0.6944, 0.054], ["Ca", "4e", 0.3635, 0.1993, 0.0547], ["Bi", "4e", 0.2678, 0.0653, 0.7499], ["As", "2a", 0, 0, 0], ["P", "2d", 0.5, 0, 0.5]], "relaxed_in": "r²SCAN+rVV10", "starting_structure": "a calculated one from the Alexandria database"}, "ground_state": {"method": "r²SCAN+rVV10", "program": "our DFT code", "energy_above_hull_meV_per_atom": 6, "magnetic_order": "none"}, "notes_on_the_results": {"notes": ["VASP then ran DD-RSH-CAM on three of the defect's structures and on the perfect cell, with the atoms held. Those are the states that were stable in r²SCAN or might become so, and the hybrid hasn't tested any other charge. The valence-band top is the perfect cell's highest level, moved by r²SCAN's step from its k-point to the true top, and the gap of 1.5 eV is DD-RSH-CAM's by our DFT code. These values leave out spin–orbit coupling, which narrows the ground state's gap by 0.28 eV. DD-RSH-CAM's share of exact exchange falls from 100% at short range to 12% at long range, which is the inverse of the crystal's electronic permittivity, and is half way between at 0.4 Å.", "As the Fermi level rises through the gap, the defect's charge goes from +1 to 0. (+1/0) is shallow: no deeper state of its electron was found, and a hydrogen-like model with a calculated band mass of 0.26 free-electron masses binds it by under 0.01 eV. No negative state was found to be stable in the gap (though the crossing (+1/−1) lies only 0.22 eV inside the conduction band).", "Counting from the valence-band top, the study from r²SCAN+rVV10's energies, in HSE06's gap of 1.4 eV, has (+1/0) shallow, under 0.01 eV from the conduction-band bottom by a hydrogen-like model.", "At a charge of +1, it has 6 Ca at 2.48 to 2.66 Å, where P had 6 Ca at 2.79 to 2.83 Å.", "At a charge of −1 the extra electrons spread widely from each of the search's usual starting structures that settled in PBEsol, whose conduction band lies too low. So four distorted starting structures were relaxed again at a k-point where that band lies 0.09 eV higher. The lowest structure that kept those electrons localised gave no such state back at the usual k-point, with its atoms held. A DX centre isn't ruled out."]}, "run_times": {"this_property": ["Our DFT code, r²SCAN DFPT permittivity and Born charges with their ground state (20 atoms, 36 k-points, further k-points of its own for the field's response): 3.0 min on 16 vCPUs (AMD EPYC).", "Our DFT code, RPA@r²SCAN dielectric matrix at one q-point with its ground state (20 atoms, 1 k-point, 2,638 empty bands, 100 eV screening cutoff): 97 s on 16 vCPUs (Intel Xeon).", "Our DFT code, DD-RSH-CAM single point (20 atoms, 24 k-points): 5.5 min on 32 vCPUs (Intel Xeon).", "Our DFT code, r²SCAN single point (20 atoms, 18 k-points): 19 s on 4 vCPUs (AMD EPYC).", "Our DFT code, r²SCAN single point (20 atoms, 72 k-points): 20 s on 16 vCPUs (AMD EPYC).", "Our DFT code, r²SCAN single point with band energies (20 atoms, 18 k-points, bands at 53 k-points): 23 s on 16 vCPUs (AMD EPYC).", "Our DFT code, r²SCAN single point with band energies (20 atoms, 18 k-points, bands at 5 k-points): 26 s on 4 vCPUs (AMD EPYC).", "Our DFT code, HSE06 single point (20 atoms, 24 k-points): 3.4 min on 32 vCPUs (Intel Xeon).", "Our DFT code, r²SCAN single point with band energies (20 atoms, 36 k-points, bands at 4 k-points): 7 s on 16 vCPUs (AMD EPYC).", "Our DFT code, r²SCAN DFPT Γ-point phonons, permittivity and Born charges with their ground state (20 atoms, 36 k-points, further k-points of its own for the field's response): 4.8 min on 16 vCPUs (Intel Xeon).", "pydefect, finite-size charge corrections, 13 runs: 1 to 3 s each on 4 vCPUs, summing to 25 s.", "Its runs, timed or not, include those on the perfect crystal, and the semilocal search for the defect's structures."]}}